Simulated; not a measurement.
{"formula": "NiSi", "space_group": "Pnma", "property": "the elastic constants, and the bulk, shear and Young's moduli", "method": {"name": "small strains, starting from the crystal as relaxed in PBEsol", "program": "our DFT code", "run_in": "PBEsol", "as_run": ["Our DFT code strained the relaxed crystal, in PBEsol."], "in_general": "The cell is strained slightly along each independent direction, its atoms are relaxed, and the elastic constants are read from the stresses, in the ground state's own method and magnetic order. The moduli are Hill's means for a dense polycrystal at 0 K. They say how a perfect crystal gives at first, and nothing of when it yields or breaks. Our DFT code, VASP or ABINIT gives the forces and stresses, and our own scripts fit the constants to them. Outside our DFT code they also relax the atoms, and they correct VASP's stress for its cutoff."}, "notes": ["Our DFT code strained the relaxed crystal, in PBEsol."], "caution": "Some of these results are doubtful; see the notes after them.", "values": {"bulk_modulus_in_GPa": 185, "shear_modulus_in_GPa": 87, "Young's_modulus_in_GPa": 226}, "structure": {"cell": {"a": 5.099, "b": 3.359, "c": 5.513}, "sites": [["Ni", "4c", 0.0094, 0.25, 0.187], ["Si", "4c", 0.1788, 0.25, 0.5869]], "relaxed_in": "PBEsol", "starting_structure": "a measured one from the Crystallography Open Database"}, "notes_on_the_results": {"notes": ["Elastic constants in GPa (atoms relaxed under strains of about 2%, x along a and y in the plane of a and b): C₁₁ = 293, C₁₂ = 182, C₁₃ = 102, C₂₂ = 245, C₂₃ = 163, C₃₃ = 248, C₄₄ = 117, C₅₅ = 141, C₆₆ = 141.", "A polycrystal, by Hill's mean: bulk modulus 185 GPa, shear modulus 87.4 GPa, Young's modulus 226 GPa, Poisson's ratio 0.30. The crystal is so anisotropic that the mean is only a rough guide, since Reuss's and Voigt's bounds put the shear modulus between 72.0 and 103 GPa."]}, "run_times": {"this_calculation": ["Our DFT code, PBEsol relaxation in a fixed cell for the elastic constants, 6 runs (8 atoms, 3,120 k-points): from 47 s (5 steps) to 1.9 min (4 steps) on 16 vCPUs, summing to 7.2 min."]}}